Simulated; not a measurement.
{"material": "amorphous Ca₀.₈Hf₀.₂O₁.₂ on GaN", "family": "amorphous insulators on GaN and silicon carbide", "design": {"channel": "GaN", "host": "Ca", "guest": "Hf", "share": 0.2, "nitrogen": 0}, "what": "one periodic stack of amorphous Ca₀.₈Hf₀.₂O₁.₂ and GaN(0001), with two interfaces", "formula": "Ca40Ga120Hf10H18N120O69", "method": "Quenched from the melt with the learned potential PET-MAD, and partly relaxed in r²SCAN with the channel's inner planes held. The barriers use this stack's line-up, HSE06 edges for the channel, and dielectric-dependent PBE0 edges for the vibrating glass. The channel is two mirrored halves, whose backs are capped with hydrogen and face each other across a gap.", "check_against_measurements": {"summary": "Barriers for holes were compared with 18 photoemission values from three groups, mostly of simple oxides on GaN. A change of insulator within one group's values was 0.63 eV off, against 1.03 eV for predicting no change, but among the metal oxides alone it was hardly better than predicting no change. Barriers for electrons failed the same check (1.6 eV off, no better than no change), and oxynitrides, the interface's own dipole and the other properties are unchecked.", "properties": {"barrier for holes": {"bar": "missed, with an error in a change of 0.63 eV, where 0.5 was allowed and predicting no change gives 1.03", "least_change_taken_as_resolved": "0.65 eV"}}, "failed": {"barrier for electrons": "an error in a change of 1.63 eV, against a bar of 0.50 and 1.60 for predicting no change"}}, "known_limit": "Against 12 measured cases on GaN and SiC, ten of this method's conduction edges were within about 0.8 eV, as often high as low. MgO's was about 3 eV too low, and that of an oxide of Al and Ti 1.5 eV too high. So a change in the barrier for electrons between insulators was no better than predicting none.", "caveats": ["By our own rule, a cell is partly crystallised if its cations' strongest Bragg peak is over half a perfect crystal's. Glassy ones have 0.15 to 0.4 of it, and some lie between.", "The hybrid's gaps of these glasses can miss those of real films by about 2 eV either way. Silica's is 9.9 eV against a measured 8.9 (Afanas'ev and Stesmans, 2000), and MgO's barriers on GaN are 2.3 eV for holes and 0.1 for electrons, against a measured 1.2 and 2.8 (Supardan and colleagues, 2019)."], "quench_ps": 13.8, "partly_crystallised": false, "strongest_bragg_peak_of_the_cations": 0.245, "barriers_ev": {"electrons": 1.156, "holes": 0.914}, "r2scan_gap_at_one_k_point_ev": 2.157, "largest_force_left_ev_angstrom": 0.097, "structure_from_learned_potential": {"lattice_angstrom": [[9.567, 5.524, 0.0], [-9.567, 5.524, 0.0], [0.0, 0.0, 51.411]], "sites_fractional": [["Ga", 0.9999, 0.4994, 0.5469], ["Ga", 0.1683, 0.8315, 0.5458], ["Ga", 0.0007, 0.0023, 0.5473], ["Ga", 0.1682, 0.3335, 0.546], ["Ga", 0.3316, 0.6627, 0.5461], ["Ga", 0.3308, 0.1628, 0.5358], ["Ga", 0.5002, 0.5018, 0.5472], ["Ga", 0.6696, 0.8322, 0.5477], ["Ga", 0.4995, 0.9976, 0.5458], ["Ga", 0.6657, 0.3299, 0.5459], ["Ga", 0.8356, 0.6683, 0.5472], ["Ga", 0.829, 0.1634, 0.5465], ["N", 0.1662, 0.6636, 0.533], ["N", 0.3347, 0.9977, 0.5318], ["N", 0.1653, 0.1667, 0.5322], ["N", 0.3349, 0.4986, 0.533], ["N", 0.5004, 0.8305, 0.534], ["N", 0.4994, 0.3336, 0.5333], ["N", 0.667, 0.6646, 0.534], ["N", 0.8331, 0.9992, 0.5337], ["N", 0.6649, 0.1651, 0.5328], ["N", 0.8317, 0.4984, 0.5339], ["N", 0.0016, 0.8353, 0.5337], ["N", 0.9987, 0.3306, 0.5341], ["Ga", 0.1663, 0.6654, 0.4955], ["Ga", 0.3335, 0.9965, 0.4939], ["Ga", 0.1632, 0.1667, 0.4941], ["Ga", 0.3339, 0.5002, 0.4955], ["Ga", 0.5003, 0.8324, 0.496], ["Ga", 0.5031, 0.3369, 0.4945], ["Ga", 0.6673, 0.6671, 0.496], ["Ga", 0.8328, 0.9997, 0.4959], ["Ga", 0.6666, 0.1663, 0.4953], ["Ga", 0.8339, 0.5005, 0.4959], ["Ga", 0.9998, 0.8337, 0.4959], ["Ga", 0.9992, 0.3329, 0.4959], ["N", 0.0, 0.5, 0.4828], ["N", 0.1667, 0.8333, 0.4828], ["N", 0.0, 0.0, 0.4828], ["N", 0.1667, 0.3333, 0.4828], ["N", 0.3333, 0.6667, 0.4828], ["N", 0.3333, 0.1667, 0.4828], ["N", 0.5, 0.5, 0.4828], ["N", 0.6667, 0.8333, 0.4828], ["N", 0.5, 0.0, 0.4828], ["N", 0.6667, 0.3333, 0.4828], ["N", 0.8333, 0.6667, 0.4828], ["N", 0.8333, 0.1667, 0.4828], ["Ga", 0.0, 0.5, 0.4447], ["Ga", 0.1667, 0.8333, 0.4447], ["Ga", 0.0, 0.0, 0.4447], ["Ga", 0.1667, 0.3333, 0.4447], ["Ga", 0.3333, 0.6667, 0.4447], ["Ga", 0.3333, 0.1667, 0.4447], ["Ga", 0.5, 0.5, 0.4447], ["Ga", 0.6667, 0.8333, 0.4447], ["Ga", 0.5, 0.0, 0.4447], ["Ga", 0.6667, 0.3333, 0.4447], ["Ga", 0.8333, 0.6667, 0.4447], ["Ga", 0.8333, 0.1667, 0.4447], ["N", 0.1667, 0.6667, 0.4323], ["N", 0.3333, 1.0, 0.4323], ["N", 0.1667, 0.1667, 0.4323], ["N", 0.3333, 0.5, 0.4323], ["N", 0.5, 0.8333, 0.4323], ["N", 0.5, 0.3333, 0.4323], ["N", 0.6667, 0.6667, 0.4323], ["N", 0.8333, 1.0, 0.4323], ["N", 0.6667, 0.1667, 0.4323], ["N", 0.8333, 0.5, 0.4323], ["N", 0.0, 0.8333, 0.4323], ["N", 1.0, 0.3333, 0.4323], ["Ga", 0.1667, 0.6667, 0.3942], ["Ga", 0.3333, 1.0, 0.3942], ["Ga", 0.1667, 0.1667, 0.3942], ["Ga", 0.3333, 0.5, 0.3942], ["Ga", 0.5, 0.8333, 0.3942], ["Ga", 0.5, 0.3333, 0.3942], ["Ga", 0.6667, 0.6667, 0.3942], ["Ga", 0.8333, 1.0, 0.3942], ["Ga", 0.6667, 0.1667, 0.3942], ["Ga", 0.8333, 0.5, 0.3942], ["Ga", 0.0, 0.8333, 0.3942], ["Ga", 1.0, 0.3333, 0.3942], ["N", 0.0, 0.5, 0.3817], ["N", 0.1667, 0.8333, 0.3817], ["N", 0.0, 0.0, 0.3817], ["N", 0.1667, 0.3333, 0.3817], ["N", 0.3333, 0.6667, 0.3817], ["N", 0.3333, 0.1667, 0.3817], ["N", 0.5, 0.5, 0.3817], ["N", 0.6667, 0.8333, 0.3817], ["N", 0.5, 0.0, 0.3817], ["N", 0.6667, 0.3333, 0.3817], ["N", 0.8333, 0.6667, 0.3817], ["N", 0.8333, 0.1667, 0.3817], ["Ga", 0.0, 0.5, 0.3437], ["Ga", 0.1667, 0.8333, 0.3437], ["Ga", 0.0, 0.0, 0.3437], ["Ga", 0.1667, 0.3333, 0.3437], ["Ga", 0.3333, 0.6667, 0.3437], ["Ga", 0.3333, 0.1667, 0.3437], ["Ga", 0.5, 0.5, 0.3437], ["Ga", 0.6667, 0.8333, 0.3437], ["Ga", 0.5, 0.0, 0.3437], ["Ga", 0.6667, 0.3333, 0.3437], ["Ga", 0.8333, 0.6667, 0.3437], ["Ga", 0.8333, 0.1667, 0.3437], ["N", 0.1667, 0.6667, 0.3312], ["N", 0.3333, 1.0, 0.3312], ["N", 0.1667, 0.1667, 0.3312], ["N", 0.3333, 0.5, 0.3312], ["N", 0.5, 0.8333, 0.3312], ["N", 0.5, 0.3333, 0.3312], ["N", 0.6667, 0.6667, 0.3312], ["N", 0.8333, 1.0, 0.3312], ["N", 0.6667, 0.1667, 0.3312], ["N", 0.8333, 0.5, 0.3312], ["N", 0.0, 0.8333, 0.3312], ["N", 1.0, 0.3333, 0.3312], ["H", 0.3333, 1.0, 0.3114], ["H", 0.1667, 0.1667, 0.3114], ["H", 0.3333, 0.5, 0.3114], ["H", 0.5, 0.8333, 0.3114], ["H", 0.6667, 0.6667, 0.3114], ["H", 0.6667, 0.1667, 0.3114], ["H", 0.8333, 0.5, 0.3114], ["H", 0.0, 0.8333, 0.3114], ["H", 1.0, 0.3333, 0.3114], ["Ga", 0.005, 0.4949, 0.9999], ["Ga", 0.1638, 0.8278, 0.997], ["Ga", 0.0052, 0.9952, 0.9985], ["Ga", 0.1641, 0.3269, 0.0011], ["Ga", 0.3316, 0.6636, 0.0077], ["Ga", 0.334, 0.1694, 0.9981], ["Ga", 0.5001, 0.5023, 0.9997], ["Ga", 0.6651, 0.829, 0.9973], ["Ga", 0.4952, 0.0002, 0.9988], ["Ga", 0.6694, 0.3342, 0.0069], ["Ga", 0.8314, 0.6617, 0.9983], ["Ga", 0.8383, 0.1633, 0.9996], ["N", 0.1655, 0.6652, 0.0132], ["N", 0.3291, 0.9996, 0.0113], ["N", 0.1684, 0.1638, 0.013], ["N", 0.3311, 0.4961, 0.0137], ["N", 0.4999, 0.8337, 0.0121], ["N", 0.5016, 0.3348, 0.0124], ["N", 0.6664, 0.6656, 0.0122], ["N", 0.8332, 0.9943, 0.0113], ["N", 0.6682, 0.1642, 0.0119], ["N", 0.839, 0.4982, 0.0129], ["N", 0.9984, 0.8254, 0.012], ["N", 0.9994, 0.3286, 0.0136], ["Ga", 0.1647, 0.6675, 0.0512], ["Ga", 0.3317, 0.9999, 0.0494], ["Ga", 0.1666, 0.1654, 0.0504], ["Ga", 0.3327, 0.4978, 0.0517], ["Ga", 0.5028, 0.8356, 0.0508], ["Ga", 0.4979, 0.3331, 0.051], ["Ga", 0.6673, 0.6673, 0.0499], ["Ga", 0.8343, 0.9987, 0.0495], ["Ga", 0.6673, 0.1647, 0.0509], ["Ga", 0.836, 0.5023, 0.0511], ["Ga", 0.0001, 0.8325, 0.0496], ["Ga", 0.9996, 0.3325, 0.0508], ["N", 0.0, 0.5, 0.063], ["N", 0.1667, 0.8333, 0.063], ["N", 0.0, 0.0, 0.063], ["N", 0.1667, 0.3333, 0.063], ["N", 0.3333, 0.6667, 0.063], ["N", 0.3333, 0.1667, 0.063], ["N", 0.5, 0.5, 0.063], ["N", 0.6667, 0.8333, 0.063], ["N", 0.5, 0.0, 0.063], ["N", 0.6667, 0.3333, 0.063], ["N", 0.8333, 0.6667, 0.063], ["N", 0.8333, 0.1667, 0.063], ["Ga", 0.0, 0.5, 0.101], ["Ga", 0.1667, 0.8333, 0.101], ["Ga", 0.0, 0.0, 0.101], ["Ga", 0.1667, 0.3333, 0.101], ["Ga", 0.3333, 0.6667, 0.101], ["Ga", 0.3333, 0.1667, 0.101], ["Ga", 0.5, 0.5, 0.101], ["Ga", 0.6667, 0.8333, 0.101], ["Ga", 0.5, 0.0, 0.101], ["Ga", 0.6667, 0.3333, 0.101], ["Ga", 0.8333, 0.6667, 0.101], ["Ga", 0.8333, 0.1667, 0.101], ["N", 0.1667, 0.6667, 0.1135], ["N", 0.3333, 1.0, 0.1135], ["N", 0.1667, 0.1667, 0.1135], ["N", 0.3333, 0.5, 0.1135], ["N", 0.5, 0.8333, 0.1135], ["N", 0.5, 0.3333, 0.1135], ["N", 0.6667, 0.6667, 0.1135], ["N", 0.8333, 1.0, 0.1135], ["N", 0.6667, 0.1667, 0.1135], ["N", 0.8333, 0.5, 0.1135], ["N", 0.0, 0.8333, 0.1135], ["N", 1.0, 0.3333, 0.1135], ["Ga", 0.1667, 0.6667, 0.1516], ["Ga", 0.3333, 1.0, 0.1516], ["Ga", 0.1667, 0.1667, 0.1516], ["Ga", 0.3333, 0.5, 0.1516], ["Ga", 0.5, 0.8333, 0.1516], ["Ga", 0.5, 0.3333, 0.1516], ["Ga", 0.6667, 0.6667, 0.1516], ["Ga", 0.8333, 1.0, 0.1516], ["Ga", 0.6667, 0.1667, 0.1516], ["Ga", 0.8333, 0.5, 0.1516], ["Ga", 0.0, 0.8333, 0.1516], ["Ga", 1.0, 0.3333, 0.1516], ["N", 0.0, 0.5, 0.164], ["N", 0.1667, 0.8333, 0.164], ["N", 0.0, 0.0, 0.164], ["N", 0.1667, 0.3333, 0.164], ["N", 0.3333, 0.6667, 0.164], ["N", 0.3333, 0.1667, 0.164], ["N", 0.5, 0.5, 0.164], ["N", 0.6667, 0.8333, 0.164], ["N", 0.5, 0.0, 0.164], ["N", 0.6667, 0.3333, 0.164], ["N", 0.8333, 0.6667, 0.164], ["N", 0.8333, 0.1667, 0.164], ["Ga", 0.0, 0.5, 0.2021], ["Ga", 0.1667, 0.8333, 0.2021], ["Ga", 0.0, 0.0, 0.2021], ["Ga", 0.1667, 0.3333, 0.2021], ["Ga", 0.3333, 0.6667, 0.2021], ["Ga", 0.3333, 0.1667, 0.2021], ["Ga", 0.5, 0.5, 0.2021], ["Ga", 0.6667, 0.8333, 0.2021], ["Ga", 0.5, 0.0, 0.2021], ["Ga", 0.6667, 0.3333, 0.2021], ["Ga", 0.8333, 0.6667, 0.2021], ["Ga", 0.8333, 0.1667, 0.2021], ["N", 0.1667, 0.6667, 0.2145], ["N", 0.3333, 1.0, 0.2145], ["N", 0.1667, 0.1667, 0.2145], ["N", 0.3333, 0.5, 0.2145], ["N", 0.5, 0.8333, 0.2145], ["N", 0.5, 0.3333, 0.2145], ["N", 0.6667, 0.6667, 0.2145], ["N", 0.8333, 1.0, 0.2145], ["N", 0.6667, 0.1667, 0.2145], ["N", 0.8333, 0.5, 0.2145], ["N", 0.0, 0.8333, 0.2145], ["N", 1.0, 0.3333, 0.2145], ["H", 0.3333, 1.0, 0.2344], ["H", 0.1667, 0.1667, 0.2344], ["H", 0.3333, 0.5, 0.2344], ["H", 0.5, 0.8333, 0.2344], ["H", 0.6667, 0.6667, 0.2344], ["H", 0.6667, 0.1667, 0.2344], ["H", 0.8333, 0.5, 0.2344], ["H", 0.0, 0.8333, 0.2344], ["H", 1.0, 0.3333, 0.2344], ["O", 0.8061, 0.1606, 0.5822], ["Hf", 0.6213, 0.1493, 0.8307], ["O", 0.1235, 0.335, 0.8115], ["Ca", 0.1696, 0.6724, 0.6056], ["O", 0.4676, 0.5047, 0.9653], ["O", 0.2713, 0.8649, 0.7551], ["Ca", 0.6754, 0.6598, 0.6099], ["Ca", 0.677, 0.1609, 0.9404], ["O", 0.4871, 0.1665, 0.6265], ["Ca", 0.5012, 0.821, 0.6035], ["Ca", 0.8439, 0.004, 0.6087], ["O", 0.8033, 0.6129, 0.9645], ["Ca", 0.1757, 0.6926, 0.8815], ["Ca", 0.3871, 0.3057, 0.8195], ["O", 0.4983, 0.0113, 0.964], ["O", 0.245, 0.183, 0.9116], ["O", 0.1747, 0.6111, 0.8065], ["Ca", 0.195, 0.0397, 0.8631], ["Ca", 0.2628, 0.6698, 0.7673], ["Ca", 0.1774, 0.0047, 0.7525], ["O", 0.4995, 0.9997, 0.5811], ["O", 0.0174, 0.097, 0.8659], ["Hf", 0.7934, 0.39, 0.8886], ["Ca", 0.524, 0.5528, 0.8702], ["O", 0.8283, 0.81, 0.911], ["Ca", 0.6286, 0.341, 0.6548], ["O", 0.312, 0.294, 0.8622], ["O", 0.7846, 0.3026, 0.6302], ["O", 0.4902, 0.483, 0.5833], ["Hf", 0.5161, 0.0086, 0.8872], ["O", 0.2074, 0.3222, 0.684], ["Ca", 0.7907, 0.9534, 0.8846], ["O", 0.3403, 0.8742, 0.9057], ["Ca", 0.4546, 0.106, 0.7759], ["O", 0.7877, 0.2879, 0.857], ["O", 0.124, 0.4106, 0.8645], ["O", 0.148, 0.4594, 0.7528], ["O", 0.637, 0.3104, 0.5815], ["O", 0.1749, 0.4916, 0.628], ["O", 0.0203, 0.03, 0.582], ["O", 0.6014, 0.203, 0.9027], ["O", 0.4792, 0.633, 0.6293], ["O", 0.0289, 0.9895, 0.9641], ["O", 0.8576, 0.1724, 0.9639], ["Ca", 0.9513, 0.7518, 0.658], ["Ca", 0.1624, 0.2622, 0.7718], ["Ca", 0.7242, 0.0539, 0.7747], ["O", 0.7923, 0.1945, 0.8087], ["Hf", 0.3295, 0.3554, 0.9414], ["O", 0.2656, 0.14, 0.7875], ["Ca", 0.1212, 0.1328, 0.6476], ["O", 0.6358, 0.9991, 0.8581], ["Ca", 0.413, 0.2559, 0.5963], ["O", 0.3257, 0.327, 0.6285], ["O", 0.4269, 0.5406, 0.8263], ["O", 0.1471, 0.7973, 0.6385], ["O", 0.9542, 0.587, 0.8946], ["O", 0.3356, 0.7109, 0.8514], ["O", 0.6026, 0.0891, 0.7457], ["O", 0.7555, 0.5617, 0.6406], ["Ca", 0.995, 0.3187, 0.6037], ["Ca", 0.2098, 0.0024, 0.9419], ["O", 0.3495, 0.2056, 0.9628], ["O", 0.4756, 0.4654, 0.9138], ["Ca", 0.0296, 0.2825, 0.7231], ["O", 0.2192, 0.0504, 0.6788], ["O", 0.434, 0.0817, 0.8577], ["O", 0.9974, 0.4989, 0.5825], ["O", 0.9664, 0.1741, 0.9132], ["Ca", 0.869, 0.7157, 0.8746], ["Hf", 0.3252, 0.4839, 0.6061], ["Ca", 0.4611, 0.282, 0.8905], ["O", 0.1997, 0.4143, 0.9193], ["Ca", 0.0348, 0.8617, 0.601], ["O", 0.1956, 0.8447, 0.5801], ["O", 0.183, 0.3364, 0.5813], ["O", 0.8447, 0.6743, 0.5827], ["Ca", 0.6584, 0.6404, 0.9384], ["O", 0.9356, 0.1834, 0.7619], ["O", 0.1125, 0.8204, 0.8554], ["Ca", 0.9428, 0.2205, 0.8411], ["O", 0.1629, 0.323, 0.9657], ["O", 0.6454, 0.8189, 0.9621], ["Hf", 0.2388, 0.5142, 0.8325], ["O", 0.3302, 0.6427, 0.5819], ["O", 0.0323, 0.4888, 0.9653], ["Ca", 0.7512, 0.1223, 0.6626], ["O", 0.9309, 0.9025, 0.6356], ["Ca", 0.0516, 0.382, 0.6639], ["Ca", 0.4127, 0.4726, 0.6632], ["Hf", 0.6394, 0.1504, 0.6052], ["O", 0.555, 0.2548, 0.8104], ["O", 0.5102, 0.9667, 0.8075], ["Hf", 0.1434, 0.266, 0.8886], ["O", 0.1564, 0.1711, 0.7311], ["Ca", 0.354, 0.992, 0.6537], ["O", 0.9596, 0.1869, 0.6413], ["O", 0.1663, 0.8037, 0.962], ["Hf", 0.015, 0.3309, 0.941], ["O", 0.6772, 0.8278, 0.5832], ["O", 0.6755, 0.4702, 0.8778], ["Ca", 0.9731, 0.6206, 0.9413], ["O", 0.386, 0.1406, 0.73], ["O", 0.5407, 0.0763, 0.6836], ["O", 0.8692, 0.2958, 0.6945], ["O", 0.6296, 0.9687, 0.914], ["O", 0.694, 0.7592, 0.8586], ["O", 0.4916, 0.3529, 0.6876], ["Ca", 0.4524, 0.8276, 0.9416], ["Ca", 0.6561, 0.2425, 0.7134], ["Ca", 0.5552, 0.8021, 0.8343], ["O", 0.6397, 0.0008, 0.6276], ["Ca", 0.4163, 0.963, 0.7207], ["O", 0.8636, 0.3637, 0.9244], ["Ca", 0.9812, 0.3763, 0.7856], ["Ca", 0.855, 0.9759, 0.9415], ["Hf", 0.3003, 0.2105, 0.7026], ["Ca", 0.8173, 0.4859, 0.6036], ["Ca", 0.2713, 0.8346, 0.8258]]}, "structure_after_r2scan": {"lattice_angstrom": [[9.567, 5.524, 0.0], [-9.567, 5.524, 0.0], [0.0, 0.0, 51.411]], "sites_fractional": [["Ga", 0.9996, 0.5016, 0.5469], ["Ga", 0.168, 0.8342, 0.5458], ["Ga", 0.9998, 0.0044, 0.5471], ["Ga", 0.1673, 0.3352, 0.546], ["Ga", 0.3315, 0.665, 0.5458], ["Ga", 0.3302, 0.1638, 0.5356], ["Ga", 0.499, 0.5032, 0.5466], ["Ga", 0.6697, 0.8345, 0.5475], ["Ga", 0.4995, 0.9994, 0.5455], ["Ga", 0.6644, 0.3313, 0.5457], ["Ga", 0.8361, 0.6707, 0.5471], ["Ga", 0.8282, 0.1654, 0.5467], ["N", 0.166, 0.6659, 0.5332], ["N", 0.3346, 0.9991, 0.5317], ["N", 0.1651, 0.1687, 0.5323], ["N", 0.3337, 0.5003, 0.5329], ["N", 0.5005, 0.8322, 0.5339], ["N", 0.4986, 0.3351, 0.5332], ["N", 0.6669, 0.6666, 0.534], ["N", 0.8326, 0.0017, 0.5337], ["N", 0.6647, 0.167, 0.5328], ["N", 0.8312, 0.5001, 0.534], ["N", 0.0012, 0.8374, 0.5336], ["N", 0.9981, 0.3326, 0.5342], ["Ga", 0.1664, 0.6659, 0.4956], ["Ga", 0.3336, 0.9966, 0.4939], ["Ga", 0.1628, 0.1668, 0.4942], ["Ga", 0.3335, 0.5003, 0.4954], ["Ga", 0.5006, 0.8326, 0.4959], ["Ga", 0.5031, 0.337, 0.4945], ["Ga", 0.6674, 0.6675, 0.496], ["Ga", 0.8326, 0.0, 0.4959], ["Ga", 0.667, 0.1667, 0.4953], ["Ga", 0.834, 0.5009, 0.496], ["Ga", 0.9997, 0.8338, 0.4959], ["Ga", 0.9991, 0.3333, 0.4961], ["N", 0.0, 0.5, 0.4828], ["N", 0.1667, 0.8333, 0.4828], ["N", 0.0, 0.0, 0.4828], ["N", 0.1667, 0.3333, 0.4828], ["N", 0.3333, 0.6667, 0.4828], ["N", 0.3333, 0.1667, 0.4828], ["N", 0.5, 0.5, 0.4828], ["N", 0.6667, 0.8333, 0.4828], ["N", 0.5, 0.0, 0.4828], ["N", 0.6667, 0.3333, 0.4828], ["N", 0.8333, 0.6667, 0.4828], ["N", 0.8333, 0.1667, 0.4828], ["Ga", 0.0, 0.5, 0.4447], ["Ga", 0.1667, 0.8333, 0.4447], ["Ga", 0.0, 0.0, 0.4447], ["Ga", 0.1667, 0.3333, 0.4447], ["Ga", 0.3333, 0.6667, 0.4447], ["Ga", 0.3333, 0.1667, 0.4447], ["Ga", 0.5, 0.5, 0.4447], ["Ga", 0.6667, 0.8333, 0.4447], ["Ga", 0.5, 0.0, 0.4447], ["Ga", 0.6667, 0.3333, 0.4447], ["Ga", 0.8333, 0.6667, 0.4447], ["Ga", 0.8333, 0.1667, 0.4447], ["N", 0.1667, 0.6667, 0.4323], ["N", 0.3333, 1.0, 0.4323], ["N", 0.1667, 0.1667, 0.4323], ["N", 0.3333, 0.5, 0.4323], ["N", 0.5, 0.8333, 0.4323], ["N", 0.5, 0.3333, 0.4323], ["N", 0.6667, 0.6667, 0.4323], ["N", 0.8333, 1.0, 0.4323], ["N", 0.6667, 0.1667, 0.4323], ["N", 0.8333, 0.5, 0.4323], ["N", 0.0, 0.8333, 0.4323], ["N", 1.0, 0.3333, 0.4323], ["Ga", 0.1667, 0.6667, 0.3942], ["Ga", 0.3333, 1.0, 0.3942], ["Ga", 0.1667, 0.1667, 0.3942], ["Ga", 0.3333, 0.5, 0.3942], ["Ga", 0.5, 0.8333, 0.3942], ["Ga", 0.5, 0.3333, 0.3942], ["Ga", 0.6667, 0.6667, 0.3942], ["Ga", 0.8333, 1.0, 0.3942], ["Ga", 0.6667, 0.1667, 0.3942], ["Ga", 0.8333, 0.5, 0.3942], ["Ga", 0.0, 0.8333, 0.3942], ["Ga", 1.0, 0.3333, 0.3942], ["N", 0.0, 0.5, 0.3817], ["N", 0.1667, 0.8333, 0.3817], ["N", 0.0, 0.0, 0.3817], ["N", 0.1667, 0.3333, 0.3817], ["N", 0.3333, 0.6667, 0.3817], ["N", 0.3333, 0.1667, 0.3817], ["N", 0.5, 0.5, 0.3817], ["N", 0.6667, 0.8333, 0.3817], ["N", 0.5, 0.0, 0.3817], ["N", 0.6667, 0.3333, 0.3817], ["N", 0.8333, 0.6667, 0.3817], ["N", 0.8333, 0.1667, 0.3817], ["Ga", 0.0, 0.5, 0.3437], ["Ga", 0.1667, 0.8333, 0.3437], ["Ga", 0.0, 0.0, 0.3437], ["Ga", 0.1667, 0.3333, 0.3437], ["Ga", 0.3333, 0.6667, 0.3437], ["Ga", 0.3333, 0.1667, 0.3437], ["Ga", 0.5, 0.5, 0.3437], ["Ga", 0.6667, 0.8333, 0.3437], ["Ga", 0.5, 0.0, 0.3437], ["Ga", 0.6667, 0.3333, 0.3437], ["Ga", 0.8333, 0.6667, 0.3437], ["Ga", 0.8333, 0.1667, 0.3437], ["N", 0.1667, 0.6667, 0.3312], ["N", 0.3333, 1.0, 0.3312], ["N", 0.1667, 0.1667, 0.3312], ["N", 0.3333, 0.5, 0.3312], ["N", 0.5, 0.8333, 0.3312], ["N", 0.5, 0.3333, 0.3312], ["N", 0.6667, 0.6667, 0.3312], ["N", 0.8333, 1.0, 0.3312], ["N", 0.6667, 0.1667, 0.3312], ["N", 0.8333, 0.5, 0.3312], ["N", 0.0, 0.8333, 0.3312], ["N", 1.0, 0.3333, 0.3312], ["H", 0.3333, 1.0, 0.3114], ["H", 0.1667, 0.1667, 0.3114], ["H", 0.3333, 0.5, 0.3114], ["H", 0.5, 0.8333, 0.3114], ["H", 0.6667, 0.6667, 0.3114], ["H", 0.6667, 0.1667, 0.3114], ["H", 0.8333, 0.5, 0.3114], ["H", 0.0, 0.8333, 0.3114], ["H", 1.0, 0.3333, 0.3114], ["Ga", 0.0059, 0.4975, 0.0002], ["Ga", 0.1658, 0.8303, 0.9969], ["Ga", 0.0069, 0.9971, 0.9984], ["Ga", 0.1646, 0.3288, 0.0012], ["Ga", 0.3324, 0.6651, 0.0073], ["Ga", 0.3352, 0.1723, 0.998], ["Ga", 0.5006, 0.5042, 0.9999], ["Ga", 0.6654, 0.8317, 0.9972], ["Ga", 0.4964, 0.0033, 0.9987], ["Ga", 0.6699, 0.3361, 0.0067], ["Ga", 0.8317, 0.6639, 0.9983], ["Ga", 0.839, 0.1659, 0.9995], ["N", 0.1669, 0.6675, 0.0132], ["N", 0.3304, 0.0024, 0.0113], ["N", 0.1695, 0.166, 0.0129], ["N", 0.3316, 0.4976, 0.0137], ["N", 0.5003, 0.836, 0.0119], ["N", 0.5023, 0.3368, 0.0124], ["N", 0.6671, 0.668, 0.0121], ["N", 0.8348, 0.9968, 0.0111], ["N", 0.6693, 0.1664, 0.012], ["N", 0.8394, 0.5005, 0.0128], ["N", 0.9998, 0.8272, 0.0118], ["N", 0.0003, 0.3308, 0.0136], ["Ga", 0.1649, 0.6678, 0.0511], ["Ga", 0.3317, 0.0001, 0.0493], ["Ga", 0.1665, 0.1654, 0.0502], ["Ga", 0.3328, 0.4979, 0.0515], ["Ga", 0.5027, 0.8358, 0.0506], ["Ga", 0.4978, 0.3331, 0.0509], ["Ga", 0.6676, 0.6678, 0.0498], ["Ga", 0.8342, 0.999, 0.0493], ["Ga", 0.6674, 0.165, 0.0507], ["Ga", 0.836, 0.5026, 0.0509], ["Ga", 0.0002, 0.8328, 0.0494], ["Ga", 0.9999, 0.3328, 0.0507], ["N", 0.0, 0.5, 0.063], ["N", 0.1667, 0.8333, 0.063], ["N", 0.0, 0.0, 0.063], ["N", 0.1667, 0.3333, 0.063], ["N", 0.3333, 0.6667, 0.063], ["N", 0.3333, 0.1667, 0.063], ["N", 0.5, 0.5, 0.063], ["N", 0.6667, 0.8333, 0.063], ["N", 0.5, 0.0, 0.063], ["N", 0.6667, 0.3333, 0.063], ["N", 0.8333, 0.6667, 0.063], ["N", 0.8333, 0.1667, 0.063], ["Ga", 0.0, 0.5, 0.101], ["Ga", 0.1667, 0.8333, 0.101], ["Ga", 0.0, 0.0, 0.101], ["Ga", 0.1667, 0.3333, 0.101], ["Ga", 0.3333, 0.6667, 0.101], ["Ga", 0.3333, 0.1667, 0.101], ["Ga", 0.5, 0.5, 0.101], ["Ga", 0.6667, 0.8333, 0.101], ["Ga", 0.5, 0.0, 0.101], ["Ga", 0.6667, 0.3333, 0.101], ["Ga", 0.8333, 0.6667, 0.101], ["Ga", 0.8333, 0.1667, 0.101], ["N", 0.1667, 0.6667, 0.1135], ["N", 0.3333, 1.0, 0.1135], ["N", 0.1667, 0.1667, 0.1135], ["N", 0.3333, 0.5, 0.1135], ["N", 0.5, 0.8333, 0.1135], ["N", 0.5, 0.3333, 0.1135], ["N", 0.6667, 0.6667, 0.1135], ["N", 0.8333, 1.0, 0.1135], ["N", 0.6667, 0.1667, 0.1135], ["N", 0.8333, 0.5, 0.1135], ["N", 0.0, 0.8333, 0.1135], ["N", 1.0, 0.3333, 0.1135], ["Ga", 0.1667, 0.6667, 0.1516], ["Ga", 0.3333, 1.0, 0.1516], ["Ga", 0.1667, 0.1667, 0.1516], ["Ga", 0.3333, 0.5, 0.1516], ["Ga", 0.5, 0.8333, 0.1516], ["Ga", 0.5, 0.3333, 0.1516], ["Ga", 0.6667, 0.6667, 0.1516], ["Ga", 0.8333, 1.0, 0.1516], ["Ga", 0.6667, 0.1667, 0.1516], ["Ga", 0.8333, 0.5, 0.1516], ["Ga", 0.0, 0.8333, 0.1516], ["Ga", 1.0, 0.3333, 0.1516], ["N", 0.0, 0.5, 0.164], ["N", 0.1667, 0.8333, 0.164], ["N", 0.0, 0.0, 0.164], ["N", 0.1667, 0.3333, 0.164], ["N", 0.3333, 0.6667, 0.164], ["N", 0.3333, 0.1667, 0.164], ["N", 0.5, 0.5, 0.164], ["N", 0.6667, 0.8333, 0.164], ["N", 0.5, 0.0, 0.164], ["N", 0.6667, 0.3333, 0.164], ["N", 0.8333, 0.6667, 0.164], ["N", 0.8333, 0.1667, 0.164], ["Ga", 0.0, 0.5, 0.2021], ["Ga", 0.1667, 0.8333, 0.2021], ["Ga", 0.0, 0.0, 0.2021], ["Ga", 0.1667, 0.3333, 0.2021], ["Ga", 0.3333, 0.6667, 0.2021], ["Ga", 0.3333, 0.1667, 0.2021], ["Ga", 0.5, 0.5, 0.2021], ["Ga", 0.6667, 0.8333, 0.2021], ["Ga", 0.5, 0.0, 0.2021], ["Ga", 0.6667, 0.3333, 0.2021], ["Ga", 0.8333, 0.6667, 0.2021], ["Ga", 0.8333, 0.1667, 0.2021], ["N", 0.1667, 0.6667, 0.2145], ["N", 0.3333, 1.0, 0.2145], ["N", 0.1667, 0.1667, 0.2145], ["N", 0.3333, 0.5, 0.2145], ["N", 0.5, 0.8333, 0.2145], ["N", 0.5, 0.3333, 0.2145], ["N", 0.6667, 0.6667, 0.2145], ["N", 0.8333, 1.0, 0.2145], ["N", 0.6667, 0.1667, 0.2145], ["N", 0.8333, 0.5, 0.2145], ["N", 0.0, 0.8333, 0.2145], ["N", 1.0, 0.3333, 0.2145], ["H", 0.3333, 1.0, 0.2344], ["H", 0.1667, 0.1667, 0.2344], ["H", 0.3333, 0.5, 0.2344], ["H", 0.5, 0.8333, 0.2344], ["H", 0.6667, 0.6667, 0.2344], ["H", 0.6667, 0.1667, 0.2344], ["H", 0.8333, 0.5, 0.2344], ["H", 0.0, 0.8333, 0.2344], ["H", 1.0, 0.3333, 0.2344], ["O", 0.8049, 0.1663, 0.5824], ["Hf", 0.6255, 0.1683, 0.8306], ["O", 0.1244, 0.3607, 0.8117], ["Ca", 0.1699, 0.6799, 0.6055], ["O", 0.4689, 0.5096, 0.9655], ["O", 0.2729, 0.8927, 0.7537], ["Ca", 0.6698, 0.6601, 0.6082], ["Ca", 0.6785, 0.1693, 0.9398], ["O", 0.4786, 0.1665, 0.6255], ["Ca", 0.5029, 0.8278, 0.6033], ["Ca", 0.8443, 0.0102, 0.6094], ["O", 0.8046, 0.6187, 0.9642], ["Ca", 0.175, 0.707, 0.8819], ["Ca", 0.3903, 0.3251, 0.8207], ["O", 0.5014, 0.021, 0.9639], ["O", 0.2449, 0.1923, 0.9113], ["O", 0.1818, 0.6405, 0.8074], ["Ca", 0.1924, 0.0536, 0.8653], ["Ca", 0.2591, 0.6986, 0.7675], ["Ca", 0.1828, 0.0348, 0.7529], ["O", 0.4996, 0.0033, 0.5807], ["O", 0.0205, 0.1169, 0.8654], ["Hf", 0.7947, 0.4045, 0.889], ["Ca", 0.5246, 0.5691, 0.8712], ["O", 0.8276, 0.8219, 0.911], ["Ca", 0.6141, 0.3428, 0.6544], ["O", 0.3164, 0.3134, 0.863], ["O", 0.7777, 0.3077, 0.6302], ["O", 0.4874, 0.4869, 0.5826], ["Hf", 0.5151, 0.0201, 0.8868], ["O", 0.2126, 0.3429, 0.6836], ["Ca", 0.793, 0.9696, 0.8845], ["O", 0.3384, 0.891, 0.906], ["Ca", 0.4604, 0.1327, 0.7759], ["O", 0.7919, 0.3089, 0.8567], ["O", 0.1293, 0.4313, 0.8649], ["O", 0.1494, 0.4865, 0.7533], ["O", 0.6344, 0.3147, 0.5814], ["O", 0.1758, 0.4998, 0.6277], ["O", 0.0163, 0.0332, 0.5818], ["O", 0.6043, 0.2147, 0.9021], ["O", 0.4793, 0.6424, 0.6284], ["O", 0.0313, 0.9916, 0.9639], ["O", 0.8571, 0.1782, 0.9638], ["Ca", 0.9411, 0.7511, 0.6571], ["Ca", 0.1698, 0.2928, 0.7725], ["Ca", 0.7281, 0.0761, 0.7745], ["O", 0.7957, 0.2167, 0.8084], ["Hf", 0.3297, 0.3615, 0.9418], ["O", 0.2706, 0.1672, 0.7878], ["Ca", 0.123, 0.1447, 0.6489], ["O", 0.6401, 0.0183, 0.8577], ["Ca", 0.4066, 0.2588, 0.5956], ["O", 0.3303, 0.3374, 0.6286], ["O", 0.4281, 0.5602, 0.8263], ["O", 0.1427, 0.8018, 0.6391], ["O", 0.9548, 0.6006, 0.895], ["O", 0.3426, 0.7332, 0.8525], ["O", 0.6085, 0.1136, 0.7454], ["O", 0.7487, 0.5662, 0.6396], ["Ca", 0.9939, 0.3252, 0.6038], ["Ca", 0.215, 0.0079, 0.9416], ["O", 0.3505, 0.2105, 0.9627], ["O", 0.4745, 0.4752, 0.9141], ["Ca", 0.0351, 0.3074, 0.7237], ["O", 0.234, 0.0763, 0.6798], ["O", 0.4309, 0.0918, 0.8573], ["O", 0.9976, 0.5049, 0.5825], ["O", 0.9671, 0.1837, 0.9132], ["Ca", 0.8685, 0.7282, 0.8749], ["Hf", 0.3241, 0.4901, 0.6057], ["Ca", 0.4632, 0.2943, 0.8908], ["O", 0.2006, 0.4255, 0.9198], ["Ca", 0.0348, 0.8694, 0.6013], ["O", 0.1933, 0.8512, 0.5802], ["O", 0.1814, 0.3403, 0.5814], ["O", 0.8461, 0.6795, 0.5827], ["Ca", 0.6596, 0.6494, 0.9386], ["O", 0.9408, 0.2068, 0.7621], ["O", 0.1121, 0.8362, 0.8564], ["Ca", 0.9467, 0.2419, 0.8411], ["O", 0.1621, 0.3257, 0.9657], ["O", 0.6462, 0.8254, 0.962], ["Hf", 0.2424, 0.5385, 0.8328], ["O", 0.3301, 0.649, 0.5817], ["O", 0.0335, 0.495, 0.9656], ["Ca", 0.753, 0.1402, 0.6623], ["O", 0.9387, 0.9164, 0.6365], ["Ca", 0.0554, 0.3954, 0.6638], ["Ca", 0.4158, 0.4911, 0.6624], ["Hf", 0.6354, 0.1542, 0.6051], ["O", 0.5581, 0.2754, 0.811], ["O", 0.5156, 0.9893, 0.8068], ["Hf", 0.1467, 0.2834, 0.8887], ["O", 0.1662, 0.2027, 0.7316], ["Ca", 0.3504, 0.9997, 0.654], ["O", 0.9605, 0.1979, 0.6416], ["O", 0.173, 0.809, 0.962], ["Hf", 0.0151, 0.3379, 0.9413], ["O", 0.6786, 0.8344, 0.5831], ["O", 0.6763, 0.4849, 0.8786], ["Ca", 0.976, 0.627, 0.9414], ["O", 0.3965, 0.1734, 0.7311], ["O", 0.547, 0.1077, 0.6829], ["O", 0.8756, 0.314, 0.6945], ["O", 0.6261, 0.9769, 0.9133], ["O", 0.6955, 0.7738, 0.8585], ["O", 0.4989, 0.3828, 0.688], ["Ca", 0.4506, 0.8382, 0.9412], ["Ca", 0.6694, 0.2685, 0.7135], ["Ca", 0.5594, 0.8187, 0.8342], ["O", 0.6387, 0.0078, 0.6281], ["Ca", 0.4204, 0.9953, 0.7203], ["O", 0.8655, 0.3743, 0.9245], ["Ca", 0.982, 0.399, 0.7859], ["Ca", 0.8588, 0.9841, 0.9418], ["Hf", 0.3098, 0.2387, 0.7032], ["Ca", 0.8152, 0.4891, 0.6035], ["Ca", 0.2806, 0.8636, 0.8278]]}, "definitions": "The barrier for holes is the channel's valence edge less the insulator's, and that for electrons is the insulator's conduction edge less the channel's. By our own rule, the glass's valence edge passes over one filled level for every 20 anions, which in oxides usually puts it 0.2 to 0.7 eV under the highest, and with nitrogen can put it further. Its conduction edge passes over up to as many empty levels that are spread over fewer than ten atoms.", "run_times": ["r²SCAN and HSE06 on the channel's crystal (4 atoms): 11 s on 16 vCPUs (Intel Xeon).", "melt, quench and vibrations of the glass with PET-MAD, 6 runs (110 atoms): 959 to 2,317 s each on 4 vCPUs (AMD EPYC, Intel Xeon).", "r²SCAN relaxation of the glass in the DFT code, 6 runs (110 atoms): 158 to 1,323 s each on 16 vCPUs (AMD EPYC, Intel Xeon).", "levels of the glass in the DFT code, once with HSE06 and twice with dielectric-dependent PBE0, 6 runs (110 atoms): 441 to 880 s each on 16 vCPUs (AMD EPYC, Intel Xeon).", "melt and quench of the insulator on the channel with PET-MAD, 10 runs (287 atoms): 629 to 2,311 s each on 16 vCPUs (AMD EPYC, Intel Xeon).", "r²SCAN relaxation of the stack in the DFT code, 10 runs (377 atoms): 457 to 1,131 s each on 16 vCPUs (AMD EPYC, Intel Xeon)."]}